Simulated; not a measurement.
{"formula": "K2NaNbO4", "space_group": "I-4", "property": "spin–orbit splittings at the band edges", "method": {"name": "r²SCAN with spin–orbit coupling", "program": "dft", "known_error": "In our tests on 11 semiconductors with no atom heavier than tellurium, r²SCAN's split-off energies were typically 5% under the measured ones (in Carrier and Wei, arXiv:cond-mat/0403409), while its gaps are usually too narrow, and its spin splittings have had only one test against measurement (Sakano et al., arXiv:1205.3005)."}, "notes": ["The bands, and so the gap, were made self-consistent with spin–orbit coupling, with no atom moved.", "Coordinates of k are in the reciprocal axes of the conventional cell.", "The remaining notes are on the crystal's structure and ground state.", "In a wide-gap oxide of Ti, V, Nb, Ta, Mo or W, the gap in r²SCAN is typically 0 to 15% below the measured edge of absorption, by our tests."], "values": {"r²SCAN_gap_without_the_coupling_eV": 4.73, "r²SCAN_gap_with_the_coupling_eV": 4.72, "valence_top_at": "near k = (0.31, 0.6, 0)", "conduction_bottom_at": "Γ", "valence_spin_splitting_meV": 7, "conduction_spin_splitting_meV": 0, "conduction_spin_splitting_coefficient_α_eV_Å": "under 0.05"}, "structure": {"cell": {"a": 6.164, "c": 7.542}, "sites": [["K", "2a", 0, 0, 0], ["K", "2c", 0, 0.5, 0.25], ["Na", "2b", 0, 0, 0.5], ["Nb", "2d", 0, 0.5, 0.75], ["O", "8g", 0.1547, 0.3032, 0.6132]], "relaxed_in": "r²SCAN", "starting_structure": "a calculated one from the Alexandria database"}, "ground_state": {"method": "r²SCAN", "program": "dft", "energy_above_hull_meV_per_atom": 33, "magnetic_order": "none"}, "notes_on_the_results": {"notes": ["Without the coupling, neither edge is a threefold level that lies clear of the other bands, so no split-off energy is given.", "Spins at the valence edge: the band's two branches lie 7.5 meV apart. The edge is a valley away from the k-points at which time reversal makes them meet, so it has no linear coefficient.", "Spins at the conduction edge: the band's two branches lie within 1 meV of each other. Near Γ they have no splitting that is linear in k, or one with a coefficient under 0.05 eV Å. The fit gives about 0.012, which is too small to be resolved here."]}, "run_times": {"this_property": ["r²SCAN+SOC single point with band energies (8 atoms, 4×4×4 k-mesh, with a search for the band edges over many further k-points): 8 s on 16 vCPUs (AMD EPYC)."]}}